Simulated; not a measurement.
{"series": "dissociative adsorption, as the reaction changes (crystal: Si; face: (001)-2×1; cover of the other sites: H; a guest atom: with one As atom in the nearest like top site that isn't bonded to the site; at the two atoms of one dimer (bare Si and bare Si))", "what_changes": "the reaction", "about": "These values are gathered from the members' own records, and the series may have further members that aren't given here. A pair of members is compared in the methods that have both. The methods disagree on it if two put it in opposite orders, each by more than any stated margin, and it's otherwise too close to tell if one is within that margin. Signs are counted likewise. A percentage is null where the mean size is within the margin. Agreement between methods doesn't show that they're right.", "quantities": [{"quantity": "the barrier from the lowest earlier minimum on the surface to the saddle, in eV", "methods_and_checks": ["Plane-wave PAW DFT on slabs in the DFT code, with no zero-point terms. A learned potential proposed the structures, r²SCAN+rVV10 converged them, and any other method is a single point on those. This sort of step missed our check against measurements. Against 3 measured activation energies of hydrides' and HCl's sticking on Si(001) and Ge(001), with zero-point terms added and the lowest of our mechanisms for each, r²SCAN+rVV10 was off by 0.33 eV on average (98% of their mean size), and too low in each. On the same structures the error was 0.26 eV (77%) in HSE06-D3(BJ), 0.21 eV (62%) in rev-vdW-DF2, 0.19 eV (57%) in RPBE. An apparent activation energy of sticking is only a rough measure of the saddle's energy from the gas. RPBE has no dispersion term, so can put a state that dispersion binds, as it does a large adsorbed molecule, far too high. The methods' agreement is therefore also counted without it."], "members": [{"member": "B₂H₆(g) → BH₃* + BH₃(g)", "note": "Only a part of the step has a saddle."}, {"member": "Ge₂H₆(g) → GeH₃* + GeH₃*", "note": "No path was found."}, {"member": "SiHCl₃(g) → SiHCl₂* + Cl*", "r²SCAN+rVV10": 0.19, "HSE06-D3(BJ)": 0.14, "rev-vdW-DF2": 0.2, "RPBE": 0.3}, {"member": "SiH₂Cl₂(g) → SiH₂Cl* + Cl*", "r²SCAN+rVV10": 0.06, "HSE06-D3(BJ)": 0.02, "rev-vdW-DF2": 0.09, "RPBE": 0.09}, {"member": "Si₂H₆(g) → SiH₃* + SiH₃*", "r²SCAN+rVV10": 0.53, "HSE06-D3(BJ)": 0.59, "rev-vdW-DF2": 0.53, "RPBE": 0.53}], "agreement": {"margin": 0.03, "all methods but RPBE": {"on_each_member's_sign": {"agree": 2, "disagree": 0, "too_close_to_tell": 1}, "on_each_pair's_order": {"agree": 3, "disagree": 0}}, "all methods": {"on_each_member's_sign": {"agree": 2, "disagree": 0, "too_close_to_tell": 1}, "on_each_pair's_order": {"agree": 3, "disagree": 0}}, "HSE06-D3(BJ) against r²SCAN+rVV10": {"on_each_member's_sign": {"agree": 2, "disagree": 0, "too_close_to_tell": 1}, "on_each_pair's_order": {"agree": 3, "disagree": 0}, "mean_difference": -0.01, "mean_absolute_difference_as_percent_of_the_mean_size": 19.2, "mean_absolute_difference_in_changes_between_members_as_percent_of_their_mean_size": 23.4}, "rev-vdW-DF2 against r²SCAN+rVV10": {"on_each_member's_sign": {"agree": 3, "disagree": 0}, "on_each_pair's_order": {"agree": 3, "disagree": 0}, "mean_difference": 0.0133, "mean_absolute_difference_as_percent_of_the_mean_size": 5.1, "mean_absolute_difference_in_changes_between_members_as_percent_of_their_mean_size": 6.4}, "RPBE against r²SCAN+rVV10": {"on_each_member's_sign": {"agree": 3, "disagree": 0}, "on_each_pair's_order": {"agree": 3, "disagree": 0}, "mean_difference": 0.0467, "mean_absolute_difference_as_percent_of_the_mean_size": 17.9, "mean_absolute_difference_in_changes_between_members_as_percent_of_their_mean_size": 23.4}}}, {"quantity": "the largest rise on the whole way from the reactants to the products, any desorption included, in eV", "methods_and_checks": ["Plane-wave PAW DFT on slabs in the DFT code, with no zero-point terms. A learned potential proposed the structures, r²SCAN+rVV10 converged them, and any other method is a single point on those. This sort of step missed our check against measurements. Against 3 measured activation energies of hydrides' and HCl's sticking on Si(001) and Ge(001), with zero-point terms added and the lowest of our mechanisms for each, r²SCAN+rVV10 was off by 0.33 eV on average (98% of their mean size), and too low in each. On the same structures the error was 0.26 eV (77%) in HSE06-D3(BJ), 0.21 eV (62%) in rev-vdW-DF2, 0.19 eV (57%) in RPBE. An apparent activation energy of sticking is only a rough measure of the saddle's energy from the gas. RPBE has no dispersion term, so can put a state that dispersion binds, as it does a large adsorbed molecule, far too high. The methods' agreement is therefore also counted without it."], "members": [{"member": "B₂H₆(g) → BH₃* + BH₃(g)", "note": "Its own record lists a doubt.", "r²SCAN+rVV10": 0.58, "HSE06-D3(BJ)": 0.63, "rev-vdW-DF2": 0.55, "RPBE": 0.32}, {"member": "Ge₂H₆(g) → GeH₃* + GeH₃*", "note": "No path was found."}, {"member": "SiHCl₃(g) → SiHCl₂* + Cl*", "r²SCAN+rVV10": 0.19, "HSE06-D3(BJ)": 0.14, "rev-vdW-DF2": 0.2, "RPBE": 0.42}, {"member": "SiH₂Cl₂(g) → SiH₂Cl* + Cl*", "r²SCAN+rVV10": 0.06, "HSE06-D3(BJ)": 0.02, "rev-vdW-DF2": 0.09, "RPBE": 0.18}, {"member": "Si₂H₆(g) → SiH₃* + SiH₃*", "r²SCAN+rVV10": 0.53, "HSE06-D3(BJ)": 0.59, "rev-vdW-DF2": 0.53, "RPBE": 0.65}], "agreement": {"margin": 0.03, "all methods but RPBE": {"on_each_member's_sign": {"agree": 3, "disagree": 0, "too_close_to_tell": 1}, "on_each_pair's_order": {"agree": 5, "disagree": 0, "too_close_to_tell": 1}}, "all methods": {"on_each_member's_sign": {"agree": 3, "disagree": 0, "too_close_to_tell": 1}, "on_each_pair's_order": {"agree": 4, "disagree": 2}}, "HSE06-D3(BJ) against r²SCAN+rVV10": {"on_each_member's_sign": {"agree": 3, "disagree": 0, "too_close_to_tell": 1}, "on_each_pair's_order": {"agree": 6, "disagree": 0}, "mean_difference": 0.005, "mean_absolute_difference_as_percent_of_the_mean_size": 14.7, "mean_absolute_difference_in_changes_between_members_as_percent_of_their_mean_size": 22.1}, "rev-vdW-DF2 against r²SCAN+rVV10": {"on_each_member's_sign": {"agree": 4, "disagree": 0}, "on_each_pair's_order": {"agree": 5, "disagree": 0, "too_close_to_tell": 1}, "mean_difference": 0.0025, "mean_absolute_difference_as_percent_of_the_mean_size": 5.1, "mean_absolute_difference_in_changes_between_members_as_percent_of_their_mean_size": 10.0}, "RPBE against r²SCAN+rVV10": {"on_each_member's_sign": {"agree": 4, "disagree": 0}, "on_each_pair's_order": {"agree": 4, "disagree": 2}, "mean_difference": 0.0525, "mean_absolute_difference_as_percent_of_the_mean_size": 53.7, "mean_absolute_difference_in_changes_between_members_as_percent_of_their_mean_size": 77.4}}}, {"quantity": "the saddle's energy from the gas, in eV", "methods_and_checks": ["Plane-wave PAW DFT on slabs in the DFT code, with no zero-point terms. A learned potential proposed the structures, r²SCAN+rVV10 converged them, and any other method is a single point on those. This sort of step missed our check against measurements. Against 3 measured activation energies of hydrides' and HCl's sticking on Si(001) and Ge(001), with zero-point terms added and the lowest of our mechanisms for each, r²SCAN+rVV10 was off by 0.33 eV on average (98% of their mean size), and too low in each. On the same structures the error was 0.26 eV (77%) in HSE06-D3(BJ), 0.21 eV (62%) in rev-vdW-DF2, 0.19 eV (57%) in RPBE. An apparent activation energy of sticking is only a rough measure of the saddle's energy from the gas. RPBE has no dispersion term, so can put a state that dispersion binds, as it does a large adsorbed molecule, far too high. The methods' agreement is therefore also counted without it."], "members": [{"member": "B₂H₆(g) → BH₃* + BH₃(g)", "note": "Only a part of the step has a saddle."}, {"member": "Ge₂H₆(g) → GeH₃* + GeH₃*", "note": "No path was found."}, {"member": "SiHCl₃(g) → SiHCl₂* + Cl*", "r²SCAN+rVV10": -0.19, "HSE06-D3(BJ)": -0.4, "rev-vdW-DF2": -0.19, "RPBE": 0.42}, {"member": "SiH₂Cl₂(g) → SiH₂Cl* + Cl*", "r²SCAN+rVV10": -0.36, "HSE06-D3(BJ)": -0.54, "rev-vdW-DF2": -0.33, "RPBE": 0.18}, {"member": "Si₂H₆(g) → SiH₃* + SiH₃*", "r²SCAN+rVV10": 0.05, "HSE06-D3(BJ)": -0.07, "rev-vdW-DF2": 0.08, "RPBE": 0.65}], "agreement": {"margin": 0.03, "all methods but RPBE": {"on_each_member's_sign": {"agree": 2, "disagree": 1}, "on_each_pair's_order": {"agree": 3, "disagree": 0}}, "all methods": {"on_each_member's_sign": {"agree": 0, "disagree": 3}, "on_each_pair's_order": {"agree": 3, "disagree": 0}}, "HSE06-D3(BJ) against r²SCAN+rVV10": {"on_each_member's_sign": {"agree": 2, "disagree": 1}, "on_each_pair's_order": {"agree": 3, "disagree": 0}, "mean_difference": -0.17, "mean_absolute_difference_as_percent_of_the_mean_size": 85.0, "mean_absolute_difference_in_changes_between_members_as_percent_of_their_mean_size": 22.0}, "rev-vdW-DF2 against r²SCAN+rVV10": {"on_each_member's_sign": {"agree": 3, "disagree": 0}, "on_each_pair's_order": {"agree": 3, "disagree": 0}, "mean_difference": 0.02, "mean_absolute_difference_as_percent_of_the_mean_size": 10.0, "mean_absolute_difference_in_changes_between_members_as_percent_of_their_mean_size": 7.3}, "RPBE against r²SCAN+rVV10": {"on_each_member's_sign": {"agree": 1, "disagree": 2}, "on_each_pair's_order": {"agree": 3, "disagree": 0}, "mean_difference": 0.583, "mean_absolute_difference_as_percent_of_the_mean_size": 291.7, "mean_absolute_difference_in_changes_between_members_as_percent_of_their_mean_size": 17.1}}}, {"quantity": "the adsorption energy, in eV", "methods_and_checks": ["Plane-wave PAW DFT on slabs in the DFT code, with no zero-point terms. A learned potential proposed the structures, r²SCAN+rVV10 converged them, and any other method is a single point on those. This sort of step missed our check against measurements. Against 3 measured activation energies of hydrides' and HCl's sticking on Si(001) and Ge(001), with zero-point terms added and the lowest of our mechanisms for each, r²SCAN+rVV10 was off by 0.33 eV on average (98% of their mean size), and too low in each. On the same structures the error was 0.26 eV (77%) in HSE06-D3(BJ), 0.21 eV (62%) in rev-vdW-DF2, 0.19 eV (57%) in RPBE. An apparent activation energy of sticking is only a rough measure of the saddle's energy from the gas. RPBE has no dispersion term, so can put a state that dispersion binds, as it does a large adsorbed molecule, far too high. The methods' agreement is therefore also counted without it."], "members": [{"member": "B₂H₆(g) → BH₃* + BH₃(g)", "note": "Its own record lists a doubt.", "r²SCAN+rVV10": -0.29, "HSE06-D3(BJ)": -0.37, "rev-vdW-DF2": -0.28, "RPBE": 0.09}, {"member": "Ge₂H₆(g) → GeH₃* + GeH₃*", "r²SCAN+rVV10": -0.55, "HSE06-D3(BJ)": -0.74, "rev-vdW-DF2": -0.54, "RPBE": 0.21}, {"member": "SiHCl₃(g) → SiHCl₂* + Cl*", "r²SCAN+rVV10": -0.38, "HSE06-D3(BJ)": -0.54, "rev-vdW-DF2": -0.39, "RPBE": 0.12}, {"member": "SiH₂Cl₂(g) → SiH₂Cl* + Cl*", "r²SCAN+rVV10": -0.41, "HSE06-D3(BJ)": -0.56, "rev-vdW-DF2": -0.42, "RPBE": 0.1}, {"member": "Si₂H₆(g) → SiH₃* + SiH₃*", "r²SCAN+rVV10": -0.47, "HSE06-D3(BJ)": -0.66, "rev-vdW-DF2": -0.44, "RPBE": 0.12}], "agreement": {"margin": 0.03, "all methods but RPBE": {"on_each_member's_sign": {"agree": 5, "disagree": 0}, "on_each_pair's_order": {"agree": 8, "disagree": 0, "too_close_to_tell": 2}}, "all methods": {"on_each_member's_sign": {"agree": 0, "disagree": 5}, "on_each_pair's_order": {"agree": 0, "disagree": 4, "too_close_to_tell": 6}}, "HSE06-D3(BJ) against r²SCAN+rVV10": {"on_each_member's_sign": {"agree": 5, "disagree": 0}, "on_each_pair's_order": {"agree": 9, "disagree": 0, "too_close_to_tell": 1}, "mean_difference": -0.154, "mean_absolute_difference_as_percent_of_the_mean_size": 36.7, "mean_absolute_difference_in_changes_between_members_as_percent_of_their_mean_size": 42.6}, "rev-vdW-DF2 against r²SCAN+rVV10": {"on_each_member's_sign": {"agree": 5, "disagree": 0}, "on_each_pair's_order": {"agree": 8, "disagree": 0, "too_close_to_tell": 2}, "mean_difference": 0.006, "mean_absolute_difference_as_percent_of_the_mean_size": 3.3, "mean_absolute_difference_in_changes_between_members_as_percent_of_their_mean_size": 16.4}, "RPBE against r²SCAN+rVV10": {"on_each_member's_sign": {"agree": 0, "disagree": 5}, "on_each_pair's_order": {"agree": 0, "disagree": 4, "too_close_to_tell": 6}, "mean_difference": 0.548, "mean_absolute_difference_as_percent_of_the_mean_size": 130.5, "mean_absolute_difference_in_changes_between_members_as_percent_of_their_mean_size": 139.3}}}, {"quantity": "the reaction energy, in eV", "methods_and_checks": ["Plane-wave PAW DFT on slabs in the DFT code, with no zero-point terms. A learned potential proposed the structures, r²SCAN+rVV10 converged them, and any other method is a single point on those. This sort of step missed our check against measurements. Against 3 measured activation energies of hydrides' and HCl's sticking on Si(001) and Ge(001), with zero-point terms added and the lowest of our mechanisms for each, r²SCAN+rVV10 was off by 0.33 eV on average (98% of their mean size), and too low in each. On the same structures the error was 0.26 eV (77%) in HSE06-D3(BJ), 0.21 eV (62%) in rev-vdW-DF2, 0.19 eV (57%) in RPBE. An apparent activation energy of sticking is only a rough measure of the saddle's energy from the gas. RPBE has no dispersion term, so can put a state that dispersion binds, as it does a large adsorbed molecule, far too high. The methods' agreement is therefore also counted without it."], "members": [{"member": "B₂H₆(g) → BH₃* + BH₃(g)", "note": "Its own record lists a doubt.", "r²SCAN+rVV10": -0.15, "HSE06-D3(BJ)": -0.1, "rev-vdW-DF2": -0.03, "RPBE": 0.17}, {"member": "Ge₂H₆(g) → GeH₃* + GeH₃*", "r²SCAN+rVV10": -2.69, "HSE06-D3(BJ)": -2.9, "rev-vdW-DF2": -2.49, "RPBE": -1.88}, {"member": "SiHCl₃(g) → SiHCl₂* + Cl*", "note": "In RPBE another of its products lies lower.", "r²SCAN+rVV10": -2.5, "HSE06-D3(BJ)": -2.73, "rev-vdW-DF2": -2.35, "RPBE": -1.52}, {"member": "SiH₂Cl₂(g) → SiH₂Cl* + Cl*", "r²SCAN+rVV10": -2.42, "HSE06-D3(BJ)": -2.6, "rev-vdW-DF2": -2.26, "RPBE": -1.68}, {"member": "Si₂H₆(g) → SiH₃* + SiH₃*", "r²SCAN+rVV10": -2.7, "HSE06-D3(BJ)": -2.89, "rev-vdW-DF2": -2.51, "RPBE": -1.9}], "agreement": {"margin": 0.03, "all methods but RPBE": {"on_each_member's_sign": {"agree": 4, "disagree": 0, "too_close_to_tell": 1}, "on_each_pair's_order": {"agree": 9, "disagree": 0, "too_close_to_tell": 1}}, "all methods": {"on_each_member's_sign": {"agree": 4, "disagree": 1}, "on_each_pair's_order": {"agree": 8, "disagree": 1, "too_close_to_tell": 1}}, "HSE06-D3(BJ) against r²SCAN+rVV10": {"on_each_member's_sign": {"agree": 5, "disagree": 0}, "on_each_pair's_order": {"agree": 9, "disagree": 0, "too_close_to_tell": 1}, "mean_difference": -0.152, "mean_absolute_difference_as_percent_of_the_mean_size": 8.2, "mean_absolute_difference_in_changes_between_members_as_percent_of_their_mean_size": 11.0}, "rev-vdW-DF2 against r²SCAN+rVV10": {"on_each_member's_sign": {"agree": 4, "disagree": 0, "too_close_to_tell": 1}, "on_each_pair's_order": {"agree": 9, "disagree": 0, "too_close_to_tell": 1}, "mean_difference": 0.164, "mean_absolute_difference_as_percent_of_the_mean_size": 7.8, "mean_absolute_difference_in_changes_between_members_as_percent_of_their_mean_size": 3.7}, "RPBE against r²SCAN+rVV10": {"on_each_member's_sign": {"agree": 4, "disagree": 1}, "on_each_pair's_order": {"agree": 8, "disagree": 1, "too_close_to_tell": 1}, "mean_difference": 0.73, "mean_absolute_difference_as_percent_of_the_mean_size": 34.9, "mean_absolute_difference_in_changes_between_members_as_percent_of_their_mean_size": 25.9}}}]}